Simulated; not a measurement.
{"material": "AlN with Li on 4.17% of the cation sites and V on 4.17% of the cation sites, stress-free", "series": ["AlN with 2 Li on cation sites and 2 X on cation sites, in a cell of 48 formula units, stress-free: the element X changes", "AlN with n Li on cation sites and n V on cation sites, in a cell of 48 formula units, stress-free: the number n changes"], "method": "Plane-wave PAW DFT in our DFT code, with static nuclei, in a neutral periodic cell of 48 formula units, Al44Li2V2N48. Structures were searched with the learned potential PET-MAD, which also proposed the steps, and relaxed on r²SCAN+rVV10's forces at the k-point (¼, ¼, ¼). Values in r²SCAN, PBEsol and LDA are each relaxed again in that functional, on its own lattice, and HSE06's are single points on the r²SCAN+rVV10 structures. Energies, gaps and charges are taken on four k-points that include Γ, after a search for lower electronic states, which also tries spin in the main method, and in the others if the gap is narrow. A gap is between the last filled and the first empty level there, a defect's included. The smooth cutoff is centred at 570 eV, or 510 eV in HSE06. The cell's size and c/a are free, and it keeps its hexagonal or cubic shape. The cations are in one fixed quasi-random arrangement. Coordinations are Hoppe's effective ones, with their weighted bond lengths. The layered structure is the wurtzite's own cell, relaxed with each column's mean buckling held at zero, so it needn't be a minimum. Rock salt and zinc blende have a quasi-random arrangement of their own. Two cells' levels are lined up by the mean electrostatic potential at their N atoms. There is no vibrational, surface or interface energy.", "known_errors": ["The checks against measurements give mean differences, for r²SCAN+rVV10 unless another method is named. Our marks were set beforehand. A value's is in brackets, and changes between compositions or stresses have to be within 50% of their size, with 80% going the right way.", "The lattice constant a, against AlScN and GaScN films: 0.8% off on 13 values (mark 1%); the changes are 31% off; 9 of 9 go the right way. This met our marks.", "The ratio c/a, against AlScN, AlBN, GaScN and ZnMgO films: 0.9% off on 20 values (mark 1.5%); the changes are 33% off; 12 of 12 go the right way. This met our marks.", "The HSE06 gap, against AlScN, AlBN, AlYN and ZnMgO films: 12% off on 13 values (mark 10%); the changes are 39% off; 7 of 8 go the right way. This missed our marks.", "The dopant's share past which rock salt is lower than wurtzite, against where it first appears in films: 33% off on 4 values (mark 25%). This missed our marks. It's 49% against 35 to 40% in AlScN, 37% against 58% in ZnMgO, and 19% against 30% in AlCrN.", "Other dopants weren't checked, nor the effects of vacancies or strain.", "VASP's r²SCAN+rVV10 differs by 1% on 7 energies (of 339 meV per formula unit on average).", "In undoped crystals, on 33 energies (of 350 meV per formula unit on average), the differences from the RPA are 3% for r²SCAN+rVV10, 5% for r²SCAN, 9% for PBEsol, 6% for LDA and 4% for HSE06.", "A doped cell's stress-free phases are searched twice, the second time harder. So a lower form may remain.", "Another quasi-random arrangement of the dopants changed 36 energies between phases by 5% on average, and 27 meV per formula unit at most."], "doubts": ["Some of these results are doubtful; see the notes after them."], "energy_over_the_wurtzite_phase_meV_per_formula_unit": {"layered hexagonal (held flat)": {"r²SCAN+rVV10": 159.9, "r²SCAN": 170.3, "PBEsol": 128.5, "LDA": 122.0, "HSE06": 162.4, "methods_agree_on_the_sign": "yes"}, "rock salt": {"r²SCAN+rVV10": 245.6, "r²SCAN": 287.1, "PBEsol": 156.9, "LDA": 139.0, "HSE06": 245.1, "methods_agree_on_the_sign": "yes"}, "zinc blende": {"r²SCAN+rVV10": 78.9, "r²SCAN": 79.2, "PBEsol": 72.9, "LDA": 74.3, "HSE06": 84.2, "methods_agree_on_the_sign": "yes"}}, "lowest_of_these": {"r²SCAN+rVV10": "wurtzite", "r²SCAN": "wurtzite", "PBEsol": "wurtzite", "LDA": "wurtzite", "HSE06": "wurtzite"}, "changes": {"from": "AlN, stress-free", "the layered hexagonal (held flat) phase's energy over the wurtzite phase's, in meV per formula unit": {"r²SCAN+rVV10": -57.5, "r²SCAN": -57.1, "PBEsol": -56.2, "LDA": -59.2, "HSE06": -53.5, "methods_agree_on_the_sign": "yes"}, "the rock salt phase's energy over the wurtzite phase's, in meV per formula unit": {"r²SCAN+rVV10": -55.3, "r²SCAN": -55.1, "PBEsol": -51.8, "LDA": -55.0, "HSE06": -45.3, "methods_agree_on_the_sign": "yes"}, "the zinc blende phase's energy over the wurtzite phase's, in meV per formula unit": {"r²SCAN+rVV10": 31.0, "r²SCAN": 30.9, "PBEsol": 28.4, "LDA": 29.2, "HSE06": 31.9, "methods_agree_on_the_sign": "yes"}, "the wurtzite phase's gap, in eV": {"r²SCAN+rVV10": -3.63, "r²SCAN": -3.65, "PBEsol": -3.04, "LDA": -3.37, "HSE06": -3.39, "methods_agree_on_the_sign": "yes"}, "the wurtzite phase's last filled and first empty levels, in eV": {"HSE06": [0.87, -2.52]}}, "phases": {"wurtzite": {"search": "PET-MAD relaxed 51 starts, of which 51 kept this phase, and r²SCAN+rVV10 refined 2.", "r²SCAN+rVV10": {"a_A": 3.115, "c_A": 4.969, "c_over_a": 1.595, "mean_u": 0.3826, "least_and_most_buckling_of_a_column_A": [0.48, 0.65], "volume_per_cation_site_A3": 20.87, "by_element": {"Al": {"coordination": 3.9, "bond_A": 1.886, "bader_charge_e": 2.5}, "Li": {"coordination": 3.9, "bond_A": 2.03, "bader_charge_e": 0.87}, "V": {"coordination": 3.9, "bond_A": 1.82, "bader_charge_e": 2.02}, "N": {"coordination": 3.9, "bond_A": 1.887, "bader_charge_e": -2.41}}}, "r²SCAN": {"a_A": 3.118, "c_A": 4.976}, "PBEsol": {"a_A": 3.124, "c_A": 4.976}, "LDA": {"a_A": 3.099, "c_A": 4.936}, "gap_eV": {"r²SCAN+rVV10": 1.26, "r²SCAN": 1.25, "PBEsol": 1.07, "LDA": 1.05, "HSE06": 2.24}}, "layered hexagonal (held flat)": {"r²SCAN+rVV10": {"a_A": 3.292, "c_A": 4.148, "c_over_a": 1.26, "mean_u": 0.5, "least_and_most_buckling_of_a_column_A": [0.0, 0.0], "volume_per_cation_site_A3": 19.47, "by_element": {"Al": {"coordination": 4.6, "bond_A": 1.94, "bader_charge_e": 2.53}, "Li": {"coordination": 4.7, "bond_A": 2.053, "bader_charge_e": 0.87}, "V": {"coordination": 4.5, "bond_A": 1.886, "bader_charge_e": 2.04}, "N": {"coordination": 4.6, "bond_A": 1.941, "bader_charge_e": -2.44}}}, "r²SCAN": {"a_A": 3.296, "c_A": 4.155}, "PBEsol": {"a_A": 3.303, "c_A": 4.154}, "LDA": {"a_A": 3.278, "c_A": 4.113}, "gap_eV": {"r²SCAN+rVV10": 0.56, "r²SCAN": 0.57, "PBEsol": 0.41, "LDA": 0.39, "HSE06": 1.44}, "last_filled_and_first_empty_levels'_shifts_from_the_wurtzite_phase_eV": {"HSE06": [0.55, -0.25]}}, "rock salt": {"search": "PET-MAD relaxed 51 starts, of which 51 kept this phase, and r²SCAN+rVV10 refined 2.", "r²SCAN+rVV10": {"a_A": 4.045, "volume_per_cation_site_A3": 16.55, "by_element": {"Al": {"coordination": 5.9, "bond_A": 2.015, "bader_charge_e": 2.54}, "V": {"coordination": 5.1, "bond_A": 1.945, "bader_charge_e": 2.06}, "Li": {"coordination": 5.9, "bond_A": 2.108, "bader_charge_e": 0.88}, "N": {"coordination": 5.9, "bond_A": 2.016, "bader_charge_e": -2.45}}}, "r²SCAN": {"a_A": 4.05}, "PBEsol": {"a_A": 4.054}, "LDA": {"a_A": 4.02}, "gap_eV": {"r²SCAN+rVV10": 0.74, "r²SCAN": 0.77, "PBEsol": 0.57, "LDA": 0.53, "HSE06": 1.52}, "last_filled_and_first_empty_levels'_shifts_from_the_wurtzite_phase_eV": {"HSE06": [0.24, -0.48]}}, "zinc blende": {"search": "PET-MAD relaxed 51 starts, of which 51 kept this phase, and r²SCAN+rVV10 refined 2.", "r²SCAN+rVV10": {"a_A": 4.376, "volume_per_cation_site_A3": 20.96, "by_element": {"Al": {"coordination": 3.9, "bond_A": 1.887, "bader_charge_e": 2.49}, "V": {"coordination": 3.9, "bond_A": 1.818, "bader_charge_e": 1.98}, "Li": {"coordination": 3.7, "bond_A": 2.005, "bader_charge_e": 0.87}, "N": {"coordination": 3.9, "bond_A": 1.887, "bader_charge_e": -2.4}}}, "r²SCAN": {"a_A": 4.382}, "PBEsol": {"a_A": 4.387}, "LDA": {"a_A": 4.352}, "gap_eV": {"r²SCAN+rVV10": 0.0, "r²SCAN": 0.0, "PBEsol": 0.01, "LDA": 0.01, "HSE06": 0.61}, "last_filled_and_first_empty_levels'_shifts_from_the_wurtzite_phase_eV": {"HSE06": [1.32, -0.32]}}}, "r²SCAN+rVV10_structure_of_the_wurtzite_phase": {"cell_A": [[9.344, 0.0, 0.0], [0.0, 10.79, 0.0], [0.0, 0.0, 9.937]], "fractional_positions": {"Al": "0.0005 0.0004 0.0002; 0.1680 0.2492 0.9986; 0.0005 0.1666 0.2500; 0.1661 0.4143 0.2467; 0.0038 0.9997 0.5004; 0.1700 0.2430 0.5019; 0.0001 0.1664 0.7502; 0.1645 0.4131 0.7497; 0.0004 0.4994 0.9988; 0.1660 0.7509 0.9990; 0.0041 0.6646 0.2528; 0.1675 0.9181 0.2539; 0.9953 0.5006 0.5050; 0.1615 0.7550 0.5031; 0.9995 0.6661 0.7506; 0.1681 0.9190 0.7501; 0.3330 0.0002 0.9947; 0.5002 0.2512 0.9973; 0.3335 0.1656 0.2520; 0.4952 0.4133 0.2430; 0.4966 0.2428 0.5057; 0.3370 0.1639 0.7489; 0.3352 0.4988 0.9993; 0.5008 0.7499 0.9937; 0.3290 0.6650 0.2481; 0.4996 0.9234 0.2547; 0.4983 0.7572 0.5023; 0.3331 0.6709 0.7491; 0.4983 0.9200 0.7489; 0.6667 0.0007 0.9994; 0.8328 0.2490 0.9990; 0.6662 0.1671 0.2506; 0.8381 0.4138 0.2515; 0.6640 0.0002 0.5018; 0.8331 0.2475 0.5019; 0.6637 0.1675 0.7493; 0.8312 0.4164 0.7501; 0.6654 0.4994 0.9908; 0.8335 0.7512 0.9949; 0.8329 0.9232 0.2538; 0.6689 0.4955 0.5065; 0.8376 0.7551 0.5016; 0.6682 0.6658 0.7487; 0.8340 0.9189 0.7500", "Li": "0.3325 0.0008 0.5024; 0.5067 0.4125 0.7514", "V": "0.3314 0.5003 0.4985; 0.6670 0.6667 0.2491", "N": "0.9991 0.0002 0.1905; 0.1653 0.2504 0.1894; 0.0001 0.1677 0.4407; 0.1675 0.4205 0.4422; 0.9998 0.0007 0.6919; 0.1665 0.2497 0.6915; 0.0001 0.1670 0.9414; 0.1678 0.4179 0.9399; 0.0004 0.5000 0.1914; 0.1666 0.7489 0.1905; 0.9979 0.6643 0.4422; 0.1557 0.9103 0.4374; 0.0008 0.4992 0.6934; 0.1651 0.7496 0.6927; 0.9990 0.6663 0.9427; 0.1639 0.9151 0.9432; 0.3334 0.9986 0.1882; 0.5016 0.2488 0.1907; 0.3329 0.1790 0.4349; 0.4973 0.4214 0.4402; 0.3323 0.9981 0.7076; 0.5002 0.2410 0.6893; 0.3334 0.1681 0.9431; 0.5002 0.4183 0.9580; 0.3303 0.5008 0.1934; 0.5036 0.7452 0.1925; 0.3327 0.6643 0.4417; 0.5115 0.9111 0.4369; 0.3207 0.5070 0.6731; 0.5013 0.7491 0.6906; 0.3333 0.6661 0.9402; 0.5025 0.9145 0.9434; 0.6674 0.0006 0.1900; 0.8331 0.2507 0.1906; 0.6675 0.1674 0.4404; 0.8335 0.4152 0.4402; 0.6685 0.9989 0.6926; 0.8340 0.2501 0.6920; 0.6675 0.1662 0.9414; 0.8339 0.4168 0.9430; 0.6686 0.5060 0.1954; 0.8294 0.7480 0.1939; 0.6672 0.6652 0.4315; 0.8334 0.9185 0.4421; 0.6786 0.5071 0.6880; 0.8343 0.7519 0.6909; 0.6680 0.6673 0.9418; 0.8338 0.9164 0.9424"}}, "notes_on_the_results": {"doubts": ["In r²SCAN+rVV10 the zinc blende phase has almost no gap, for which these k-points are few."]}, "run_times": ["one phase's search with PET-MAD, and its r²SCAN+rVV10 relaxations in our DFT code, 6 runs (96 atoms): 79 to 339 s each on 8 vCPUs (AMD EPYC, Intel Xeon).", "one route's r²SCAN+rVV10 relaxations and elastic bands in our DFT code, with starts and steps from PET-MAD (96 atoms): 1,494 s on 8 vCPUs (Intel Xeon).", "r²SCAN+rVV10 single points in our DFT code, with a search for lower electronic states and Bader charges (96 atoms): 1,027 s on 8 vCPUs (Intel Xeon).", "the phases, bands and saddle relaxed again in r²SCAN, in our DFT code, with steps from PET-MAD (96 atoms): 666 s on 8 vCPUs (Intel Xeon).", "r²SCAN single points in our DFT code, with a search for lower electronic states (96 atoms): 898 s on 8 vCPUs (AMD EPYC).", "the phases, bands and saddle relaxed again in PBEsol, in our DFT code, with steps from PET-MAD (96 atoms): 348 s on 8 vCPUs (AMD EPYC).", "PBEsol single points in our DFT code, with a search for lower electronic states (96 atoms): 466 s on 8 vCPUs (AMD EPYC 9755).", "the phases, bands and saddle relaxed again in LDA, in our DFT code, with steps from PET-MAD (96 atoms): 299 s on 8 vCPUs (Intel Xeon).", "LDA single points in our DFT code, with a search for lower electronic states (96 atoms): 393 s on 8 vCPUs (Intel Xeon).", "HSE06 single points in our DFT code, with a search for lower electronic states (96 atoms): 102 s on one H100."]}